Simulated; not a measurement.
{"formula": "SrMgAl4", "space_group": "P6/mmm", "property": "relaxed structure and formation energy", "method": {"name": "r²SCAN", "program": "dft", "known_error": "On alloys and other crystals with few anions or none in our tests, it missed measured formation enthalpies by 0.05 eV per atom and volumes by 1.5% on average. Its competing phases and elements may have used any of our builds. Put on one zero, their energies agreed within 0.13 meV per atom in nine of ten, but about one magnetic run in fifty ended in another state."}, "notes": ["A learned potential took the relaxation's first steps, and DFT finished it. No distortion of lower symmetry was looked for, except any that an order of spins or orbitals brings, so the crystal may be unstable against one.", "The hull is built from a list of measured and predicted phases of these elements, in the same method. Most of those were relaxed by a learned potential and then loosely by DFT, which in a few left the potential's cell as it was.", "The states at the Fermi level are averaged over about 0.1 eV.", "The formation energy is relative to fcc Sr (ferromagnetic in r²SCAN, unlike the real metal; the moments lower that metal by about 8 meV per Sr atom), hcp Mg and fcc Al.", "Our list of phases has no other structure of this formula, so none was compared."], "structure": {"cell": {"a": 4.62, "c": 7.286}, "sites": [["Sr", "1a", 0, 0, 0], ["Mg", "1b", 0, 0, 0.5], ["Al", "4h", "1/3", "2/3", 0.303]], "relaxed_in": "r²SCAN", "before_relaxation": {"source": "a calculated one from the Alexandria database", "space_group": "P6/mmm", "cell": {"a": 4.638, "c": 7.249}, "sites": [["Sr", "1a", 0, 0, 0], ["Mg", "1b", 0, 0, 0.5], ["Al", "4h", "1/3", "2/3", 0.2966]]}}, "values": {"formation_energy_eV_per_atom": -0.157, "energy_above_hull_meV_per_atom": 60, "cohesive_energy_eV_per_atom": 3.14, "band_gap_eV": 0.0, "states_at_fermi_level_per_eV_per_atom": 0.48, "unenhanced_sommerfeld_coefficient_mJ_per_K2_per_mol_of_atoms": 1.14, "density_g_per_cm3": 2.71, "volume_Å3_per_atom": 22.45, "magnetic_order": "none", "dimensions_of_bonding": 3, "is_polar": false, "nearest_neighbours_Å": {"Al–Al": 2.67, "Mg–Al": 3.03, "Sr–Al": 3.46}, "neighbours": {"Sr": "12 Al at 3.46 Å and 2 Mg at 3.64 Å", "Mg": "12 Al at 3.03 Å and 2 Sr at 3.64 Å", "Al": "4 Al (3 at 2.67 and 1 at 2.87 Å), 3 Mg at 3.03 Å and 3 Sr at 3.46 Å"}, "lowest_mixture_of_other_formulas": [{"formula": "SrAl4", "space_group": "I4/mmm", "share_of_atoms": 0.833, "formation_energy_eV_per_atom": -0.26, "structure_is_from": "the Materials Project"}, {"formula": "Mg", "share_of_atoms": 0.167}], "energy_above_that_mixture_meV_per_atom": 60}, "notes_on_the_results": {"notes": ["No moments survive from a start with parallel spins."]}, "run_times": {"relaxation_and_ground_state": ["The learned potential PET-MAD, first guess at the structure, which DFT may not use (6 atoms): 11 s on 4 vCPUs (AMD EPYC).", "r²SCAN single point, 4 runs (6 atoms): from 5 s (320 k-points, light settings) to 8 s (847 k-points) on 4 vCPUs (AMD EPYC), summing to 28 s.", "r²SCAN relaxation (6 atoms, 320 k-points, 5 steps): 11 s on 4 vCPUs (AMD EPYC).", "r²SCAN single point with band energies (6 atoms, 486 k-points, bands at 138 k-points): 9 s on 4 vCPUs (AMD EPYC).", "Together these used 3.9 vCPU-minutes."]}}